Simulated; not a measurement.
{"formula": "La5Ti4O15", "space_group": "P2_1/c", "property": "a calculation that gave no result", "of": {"calculation": "a core-hole calculation", "settings": {"element": "O", "functional": "r2scan+u"}}, "method": {"name": "a core-hole calculation in r²SCAN+U, for the crystal as relaxed in r²SCAN+U (U = 1.4 eV on Ti)", "program": "dft"}, "notes": ["The remaining notes are on the crystal's structure and ground state.", "A real form can lie above another if it is made at high pressure or temperature. DFT can also misrank two forms, as r²SCAN puts rutile above anatase, and hcp Co above bcc.", "r²SCAN+U can choose the wrong magnetic order, or give one to a crystal that really has none.", "A U can give moments to a compound with one d electron that really has none, as it does the metal SrVO₃, and VO₂, whose ions really pair."], "structure": {"cell": {"a": 9.61, "b": 5.522, "c": 22.304, "beta": 90.04}, "sites": [["La", "4e", 0.071, 0.2466, 0.2897], ["La", "4e", 0.0865, 0.2469, 0.6089], ["La", "4e", 0.2501, 0.7402, 0.4975], ["La", "4e", 0.4045, 0.2453, 0.7172], ["La", "4e", 0.4182, 0.2458, 0.3918], ["Ti", "4e", 0.0825, 0.249, 0.4485], ["Ti", "4e", 0.2504, 0.7457, 0.342], ["Ti", "4e", 0.2532, 0.7461, 0.6581], ["Ti", "4e", 0.4177, 0.2484, 0.051], ["O", "2a", 0, 0, 0], ["O", "2b", 0.5, 0, 0], ["O", "2c", 0, 0, 0.5], ["O", "2d", 0.5, 0, 0.5], ["O", "4e", 0.0774, 0.7073, 0.8025], ["O", "4e", 0.0855, 0.7188, 0.1024], ["O", "4e", 0.1429, 0.5432, 0.4032], ["O", "4e", 0.1571, 0.0066, 0.197], ["O", "4e", 0.1785, 0.0094, 0.6994], ["O", "4e", 0.1828, 0.032, 0.3958], ["O", "4e", 0.2508, 0.2492, 0.4994], ["O", "4e", 0.3005, 0.0503, 0.8063], ["O", "4e", 0.3171, 0.5173, 0.5933], ["O", "4e", 0.3522, 0.0102, 0.6069], ["O", "4e", 0.369, 0.5329, 0.805], ["O", "4e", 0.4036, 0.7052, 0.4035], ["O", "4e", 0.4259, 0.6922, 0.696]], "relaxed_in": "r²SCAN+U (U = 1.4 eV on Ti)", "starting_structure": "a measured one from the Crystallography Open Database"}, "ground_state": {"method": "r²SCAN+U", "program": "dft", "energy_above_hull_meV_per_atom": 43, "magnetic_order": "ferromagnetic", "kind_of_order_is_decided_in_this_method": false}, "notes_on_the_results": {"notes": ["The electrons did not reach self-consistency.", "The remaining notes are on the crystal's structure and ground state.", "The crystal's relaxation began in space group P-3c1 with 48 atoms in the primitive cell, and didn't keep that symmetry.", "Another structure of this formula, one built by analogy with a form of BaLa₄Ti₄O₁₅, in space group P2_1/c too but with its atoms arranged differently, lies 37 meV per atom below the crystal."]}, "run_times": {"this_calculation": ["r²SCAN+U single point (96 atoms, 8 k-points, spin-polarised): 66 s on 16 vCPUs (AMD EPYC).", "PBEsol+U DFPT permittivity and Born charges with their ground state (96 atoms, 30 k-points, spin-polarised): 6.9 h on 32 vCPUs (Intel Xeon).", "r²SCAN+U ΔSCF core-level binding energy from a ground state and a core-hole run (192 atoms, 4 k-points, spin-polarised): 29 min on 32 vCPUs (AMD EPYC).", "r²SCAN+U ΔSCF core-level binding energy from a ground state and a core-hole run, with its SCF unconverged (192 atoms, 4 k-points, spin-polarised): 33 min on 32 vCPUs (AMD EPYC).", "Together these used 254 vCPU-hours."]}}